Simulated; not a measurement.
{"formula": "Tl3Ac2PuS6", "space_group": "C2/m", "property": "magnetic ground state among collinear orders", "method": {"name": "r²SCAN+rVV10", "program": "dft", "known_error": "On compounds of Ce, Yb and the actinides in our tests, it told rightly whether a magnet has a net moment or is an antiferromagnet in 29 of 41, and gave moments to 30 of 43 that have no magnetic order."}, "notes": ["The moments are spins alone, and a site's is that within a sphere whose radius is about 0.4 of its atom's shortest bond.", "The values with spin–orbit coupling rest on a further run, with no atom moved and the spins started along c. All the others leave it out. A small change in an actinide's spin doesn't show that the coupling matters little.", "A partly filled 5f shell has several states in r²SCAN, and a calculation can end in one that is up to 0.1 eV per atom above the lowest, with another gap and another ranking of the magnetic orders.", "The moments on plutonium are the spins alone, without the orbital moment, which opposes the spin and is usually as large or larger. The real moments on plutonium, and their order, may be quite different, or they may vanish. With five 5f electrons plutonium's real moment is about 1 μB at most, and with six it is zero, so a larger spin here doesn't mean a larger real moment.", "r²SCAN puts the filled 5f levels of plutonium too high and the empty ones too low, so the real gap may be much wider than r²SCAN's.", "With spin–orbit coupling a gap in r²SCAN+rVV10 is usually too narrow, so it needn't be nearer the real one than the gap without."], "caution": "Some of these results are doubtful; see the notes after them.", "structure": {"cell": {"a": 7.486, "b": 12.911, "c": 7.736, "beta": 108.7}, "sites": [["Tl", "2a", 0, 0, 0], ["Tl", "4g", 0, 0.3335, 0], ["Ac", "4h", 0, 0.1666, 0.5], ["Pu", "2d", 0, 0.5, 0.5], ["S", "4i", 0.2536, 0, 0.7139], ["S", "8j", 0.2282, 0.3416, 0.7087]], "relaxed_in": "r²SCAN+rVV10", "starting_structure": "a calculated one from the Alexandria database"}, "values": {"magnetic_order": "antiferromagnetic", "kind_of_order_is_decided_in_this_method": false, "net_moment_μB_per_formula_unit": 0.0, "site_moments_μB": {"Pu": [4.74, -4.74]}, "with_spin_orbit": {"sizes_of_spin_moments_μB": {"Pu": 4.55}}, "without_it_on_the_same_k_points": {"sizes_of_spin_moments_μB": {"Pu": 4.74}}, "list_of_orders": [{"order": "the ground state's order (spins opposed in half of the Pu–Pu pairs at 7.46 Å, all at 7.49 Å and none at 7.74 Å)", "energy_meV_per_magnetic_atom": -0.2}, {"order": "spins opposed in all of the Pu–Pu pairs at 7.46 Å, none at 7.49 Å and all at 7.74 Å", "energy_meV_per_magnetic_atom": -0.2}, {"order": "parallel spins", "energy_meV_per_magnetic_atom": 0}, {"order": "spins opposed in none of the Pu–Pu pairs at 7.46 Å, none at 7.49 Å and all at 7.74 Å", "energy_meV_per_magnetic_atom": 2.2}]}, "ground_state": {"method": "r²SCAN+rVV10", "program": "dft", "energy_above_hull_meV_per_atom": 38}, "notes_on_the_results": {"notes": ["By their coarse meshes of k-points, the list's energies can be several meV off.", "The magnetic order is undecided, since the lowest states are too close to rank with confidence. One of them has a net moment of 5.0 μB per formula unit, and the values are for another. Spins are opposed in half of the Pu–Pu pairs at 7.46 Å and in all at 7.49 Å. The spins form alternating (110) layers, 6.2 Å apart. With its spins parallel, the net moment is 5.00 μB per formula unit, which counts the spin outside the spheres too.", "This is the lowest state found from six collinear starts. The list's distances and energies, per Pu, are from rougher runs with fewer k-points, on the structure relaxed from parallel spins. With the full k-points, and relaxed only where that promised a gain, this state lies 0.4 meV per Pu below parallel spins. Relaxing this order promised next to no gain, so its structure is the one to which the parallel start relaxed. In the rougher runs, an opposed order at −0.2 meV per Pu has a gap in r²SCAN+rVV10 that is 0.07 eV wider than parallel spins'. The list leaves out further states, from +2.4 up.", "The ground state's band edges weren't searched for again with spin–orbit coupling, so its gap with that may be too wide."]}}